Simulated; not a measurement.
{"formula": "BaGeB2S6", "space_group": "P1", "property": "Pockels effect", "method": {"name": "r²SCAN perturbation theory for χ⁽²⁾, the Raman tensors, the Born charges and the vibrations at Γ, in a clamped cell at 0 K and at low optical frequency", "program": "The DFT code, with our own scripts for combining those by Veithen, Gonze and Ghosez's formula", "known_error": "In our tests on ten bulk crystals with gaps over 1.5 eV in r²SCAN, a main entry was typically 16% from the measured one and 0.6 to 1.3 times it, but three or four times off against films of AlN and GaN, and other entries were rougher."}, "notes": ["r is in Voigt's notation, with x along a and y in the plane of a and b. Symmetry gives the entries that aren't listed, and all change sign in the inverted crystal.", "Each largest value is over all polarisations of the light and directions of the field. The field's sense, which isn't given, is the one that makes r positive, and its parts' signs follow that.", "A field E changes the refractive index n by −n³rE/2.", "The electrons' and the ions' parts are given for the six largest entries only.", "The remaining notes are on the crystal's structure and ground state.", "The gap in r²SCAN is typically 20 to 30% too narrow, by our tests."], "structure": {"cell": {"a": 5.808, "b": 5.972, "c": 6.098, "alpha": 103.01, "beta": 98.23, "gamma": 100.74}, "sites": [["Ba", "1a", 0, 0, 0], ["Ge", "1a", 0.5357, 0.7843, 0.3986], ["B", "1a", 0.3787, 0.5214, 0.799], ["B", "1a", 0.8047, 0.3826, 0.5618], ["S", "1a", 0.108, 0.2837, 0.5994], ["S", "1a", 0.2628, 0.562, 0.0903], ["S", "1a", 0.4233, 0.8278, 0.7372], ["S", "1a", 0.6011, 0.1292, 0.3068], ["S", "1a", 0.6758, 0.4229, 0.8352], ["S", "1a", 0.8702, 0.6635, 0.451]], "relaxed_in": "r²SCAN", "starting_structure": "a guess, made by putting other elements into another crystal's structure, and relaxing or resizing it with learned potentials"}, "values": {"largest_r_pm_per_V": 3.61, "largest_n3r_pm_per_V": 48.1, "largest_n3r_over_the_permittivity_along_the_field_pm_per_V": 4.87, "of_the_largest_r": {"light_polarised": "at θ = 83° from z and φ = −95° from x", "field": "at θ = 88° from z and φ = 81° from x", "electrons_part_pm_per_V": 3.26, "ions_part_pm_per_V": 0.35, "clamped_permittivity_along_the_field": 10.5, "vibrations_that_give_most": [{"frequency_cm-1": 153, "part_pm_per_V": 0.48, "kinetic_energy": "76% on S and 16% on Ge"}, {"frequency_cm-1": 142, "part_pm_per_V": 0.29, "kinetic_energy": "70% on S and 26% on Ge"}, {"frequency_cm-1": 73, "part_pm_per_V": -0.29, "kinetic_energy": "64% on Ba, 21% on S and 12% on Ge"}]}, "of_the_largest_n3r_over_the_permittivity": {"light_polarised": "at θ = 78° from z and φ = −22° from x", "field": "at θ = 89° from z and φ = −23° from x", "refractive_index": 2.378, "r_pm_per_V": 3.44, "electrons_part_pm_per_V": 2.87, "ions_part_pm_per_V": 0.57, "clamped_permittivity_along_the_field": 9.51, "vibrations_that_give_most": [{"frequency_cm-1": 214, "part_pm_per_V": 0.37, "kinetic_energy": "70% on S and 27% on Ge"}]}, "r_pm_per_V": {"r22": -3.43, "r31": 2.25, "r53": 2.18, "r11": -2.11, "r12": 1.62, "r61": 1.57, "r32": 1.14, "r13": -1.13, "r43": 0.91, "r21": -0.79, "r33": -0.78, "r51": -0.67, "r62": -0.65, "r63": 0.48, "r42": 0.48, "r41": 0.46, "r52": 0.44, "r23": 0.09}, "electrons_parts_pm_per_V": {"r22": -3.16, "r31": 1.85, "r53": 1.96, "r11": -1.74, "r12": 1.31, "r61": 1.33}, "ions_parts_pm_per_V": {"r22": -0.27, "r31": 0.4, "r53": 0.23, "r11": -0.37, "r12": 0.32, "r61": 0.25}, "refractive_indices_for_light_polarised": {"at θ = 67° from z and φ = 167° from x": 2.344, "at θ = 81° from z and φ = −99° from x": 2.371, "at θ = 25° from z and φ = 11° from x": 2.465}}, "ground_state": {"method": "r²SCAN", "program": "dft", "energy_above_hull_meV_per_atom": 0, "magnetic_order": "none"}, "notes_on_the_results": {"notes": ["The electrons' response keeps r²SCAN's own gap, which is about 3.0 eV on its k-mesh, though a mesh can miss the band edges. The cell is clamped, as above its acoustic resonances, so the part that a piezoelectric strain adds is left out.", "The product n³r is largest for about the same light and field as r."]}, "run_times": {"this_property": ["r²SCAN DFPT Raman tensors and χ⁽²⁾ with their ground state (10 atoms, 3×3×3 k-mesh, 5×5×5 k-mesh for the density and further k-points of its own for the field's response): 8.1 min on 16 vCPUs (Intel Xeon).", "r²SCAN DFPT Γ-point phonons, permittivity and Born charges with their ground state (10 atoms, 48 k-points, further k-points of its own for the field's response): 49 s on 16 vCPUs (Intel Xeon).", "Together these used 2.4 vCPU-hours."]}}